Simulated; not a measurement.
{"formula": "CsCl", "space_group": "Pm-3m", "property": "the optical frequencies, with the atoms that move in each", "method": {"name": "lattice dynamics at Γ, starting from the crystal as relaxed in r²SCAN-L", "program": "VASP 6.6.1", "run_in": "r²SCAN-L", "as_run": ["VASP calculated the vibrations at Γ from displacements in r²SCAN-L, for the relaxed crystal."], "in_general": "The harmonic frequencies at the zone centre of the primitive cell are calculated in the ground state's own method and magnetic order, for a metal or an insulator. They leave out the longitudinal shift, anharmonicity and the rest of the zone, so they can't show that a crystal is stable. Against 15 or more crystals' measurements, r²SCAN's and HSE06's highest frequency was typically 2 or 3% off, more if soft. Our DFT code gives the force constants, or VASP the forces on displaced atoms, from which our own scripts take them. The scripts impose the crystal's symmetry and the acoustic sum rule, and find the modes."}, "notes": ["VASP calculated the vibrations at Γ from displacements in r²SCAN-L, for the relaxed crystal."], "structure": {"cell": {"a": 4.118}, "sites": [["Cs", "1a", 0, 0, 0], ["Cl", "1b", 0.5, 0.5, 0.5]], "relaxed_in": "r²SCAN-L", "starting_structure": "a measured one from the Crystallography Open Database"}, "values": {"lowest_optical_vibration_at_Γ_in_cm⁻¹": 97, "highest_vibration_at_Γ_without_the_longitudinal_shift_in_cm⁻¹": 97}, "notes_on_the_results": {"notes": ["Optical vibrations at Γ in cm⁻¹: 97 (×3). Its kinetic energy is 79% Cl and 21% Cs. In a polar crystal these are the transverse frequencies.", "Each element's frequency in cm⁻¹, if one of its atoms moved in every primitive cell, all in step, with the other atoms held, as a root mean square over sites and directions: Cs 44 and Cl 86. The root mean square of all the frequencies at Γ, with the three acoustic ones as zero, is 68 cm⁻¹."]}, "run_times": {"this_calculation": ["VASP, r²SCAN-L forces in one displaced cell for Γ phonons, 2 runs (2 atoms, 128 k-points): 31 to 41 s each on 16 vCPUs."]}}